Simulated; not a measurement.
{"formula": "Sr3Cu2Al2", "space_group": "Pbcm", "property": "Bader charges", "method": {"name": "r²SCAN, with Bader's analysis of the density", "program": "our DFT code", "known_error": "In our tests on over 100 crystals, our DFT code's and VASP's mean charges of an element differed by 0.01 e in the median, and by about 0.3 e at most, in perchlorates, where our DFT code's match a calculation with all the electrons."}, "notes": ["Sites are numbered by element in the order of the structure's list, and are given only where an element's atoms differ by 0.05 e or more.", "A Bader charge is not an oxidation state: in a salt it's usually smaller, and in an alloy it also counts how the atoms share the space.", "Our own script averages the atoms' charges, and gives any maximum of the density on a bond between two like atoms of a non-metal or metalloid to those atoms.", "Electrons between the atoms, as in an electride, count as an atom's unless the density has a maximum there."], "caution": "The crystal's structure or ground state is in some doubt; see the notes after the results.", "values": {"mean_charges_e": {"Sr": 1.23, "Cu": -1.23, "Al": -0.61}, "charges_of_unlike_sites_e": {"Al1": -0.3, "Al2": -0.93}, "mean_basin_volumes_Å3": {"Sr": 22.0, "Cu": 27.0, "Al": 32.0}}, "structure": {"cell": {"a": 6.145, "b": 8.7, "c": 13.767}, "sites": [["Sr", "4d", 0.1651, 0.2365, 0.25], ["Sr", "8e", 0.3605, 0.6101, 0.5995], ["Cu", "8e", 0.106, 0.5261, 0.0847], ["Al", "4c", 0.1167, 0.25, 0], ["Al", "4d", 0.3028, 0.5851, 0.25]], "relaxed_in": "r²SCAN", "starting_structure": "a calculated one from the Alexandria database"}, "ground_state": {"method": "r²SCAN", "program": "our DFT code", "energy_above_hull_meV_per_atom": 83, "magnetic_order": "ferromagnetic", "kind_of_order_is_decided_in_this_method": false}, "notes_on_the_results": {"notes": ["The remaining notes are on the crystal's structure and ground state.", "The magnetic order is undecided, since the lowest states are too close to rank with confidence. DFT often gives a metal weak moments that the real one lacks, so this one's may not be real."]}, "run_times": {"this_property": ["Our DFT code, r²SCAN single point with Bader charges (28 atoms, 120 k-points, spin-polarised): 1.7 min on 16 vCPUs (AMD EPYC)."]}}